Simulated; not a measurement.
{"formula": "BaNd2O4", "space_group": "Pnma", "property": "elastic stiffness", "method": {"name": "r²SCAN, from the stresses under strains of about 1% with the atoms relaxed, at 0 K", "program": "our DFT code", "known_error": "In our tests of r²SCAN on semiconductors and insulators without moments, the bulk modulus was typically 6% from the measured one (167 crystals), and the shear modulus 4%, mostly too high (57)."}, "notes": ["The constants are the independent ones, in Voigt's notation, with x along a and y in the plane of a and b.", "The first three moduli are a polycrystal's, as Hill's means of Reuss's and Voigt's bounds, and they give the sound speeds and the Debye temperature. The hydrostatic bulk modulus is a single crystal's, in the limit of zero pressure. The minimum conductivity is Cahill's estimate of what vibrations alone would carry in the same solid fully disordered, at high temperature, and isn't the crystal's.", "An elastically stable crystal can still have unstable vibrations.", "With 4f held in the core, any softening from those electrons' order or their response to a strain is left out. In our tests on 19 such crystals of trivalent lanthanides, eight of them elements, the bulk modulus was typically 4% from the measured one.", "The remaining notes are on the crystal's structure and ground state.", "Nd is calculated as trivalent, with its 4f electrons held in the core, so their moment and levels are left out. Its PAW file is pslibrary's, regenerated with an added f projector that was set by agreement with VASP.", "The gap in r²SCAN is usually too narrow, but the 4f levels that are left out, above all Pr's and Tb's, can really lie inside a wide gap, and make the real one narrower still."], "caution": "The crystal's structure or ground state is in some doubt; see the notes after the results.", "structure": {"cell": {"a": 10.631, "b": 3.617, "c": 12.523}, "sites": [["Ba", "4c", 0.2495, 0.25, 0.1473], ["Nd", "4c", 0.075, 0.25, 0.8874], ["Nd", "4c", 0.0811, 0.25, 0.389], ["O", "4c", 0.0705, 0.25, 0.5771], ["O", "4c", 0.2873, 0.25, 0.8284], ["O", "4c", 0.376, 0.25, 0.5179], ["O", "4c", 0.4869, 0.25, 0.2828]], "relaxed_in": "r²SCAN", "starting_structure": "a calculated one from the Materials Project"}, "values": {"bulk_modulus_GPa": 102, "shear_modulus_GPa": 50.6, "young_modulus_GPa": 130, "poisson_ratio": 0.29, "elastically_stable": true, "elastic_constants_GPa": {"C11": 131, "C12": 69.9, "C13": 53.6, "C22": 230, "C23": 84.4, "C33": 175, "C44": 53.4, "C55": 47.2, "C66": 46.0}, "density_g_per_cm3": 6.76, "hydrostatic_bulk_modulus_GPa": 97.3, "bulk_modulus_bounds_GPa": [97.3, 106], "shear_modulus_bounds_GPa": [50.0, 51.2], "universal_anisotropy_index": 0.21, "bulk_over_shear_modulus": 2.01, "young_moduli_along_x_y_z_GPa": [104, 173, 137], "linear_compressibilities_along_x_y_z_per_TPa": [5.49, 1.46, 3.32], "longitudinal_sound_speed_km_per_s": 5.0, "transverse_sound_speed_km_per_s": 2.74, "mean_sound_speed_km_per_s": 3.05, "debye_temperature_K": 352, "minimum_lattice_thermal_conductivity_W_per_m_K": 0.87}, "ground_state": {"method": "r²SCAN", "program": "our DFT code", "energy_above_hull_meV_per_atom": 0, "magnetic_order_without_4f_moments": "none"}, "notes_on_the_results": {"notes": ["The remaining notes are on the crystal's structure and ground state.", "Learned potentials relaxed some other structures of this formula and put them higher, and DFT didn't calculate them, so one may still be lower."]}, "run_times": {"this_property": ["Our DFT code, r²SCAN relaxation in a fixed cell for the elastic constants, 7 runs (28 atoms, 48 k-points): from 20 s (3 steps) to 44 s (5 steps) on 16 vCPUs (AMD EPYC), summing to 3.8 min."]}}